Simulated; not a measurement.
{"formula": "BTe", "space_group": "R-3m", "property": "band gap under pressure", "method": {"name": "r²SCAN+rVV10, from cells of slightly less and more volume with the shape and atoms relaxed, at 0 K", "program": "dft", "known_error": "In our tests of r²SCAN on nine mostly stiff crystals without moments, the gap's dE/d ln V was on average 1.0 eV from the measured one and its dE/dP 7 meV per GPa, though a soft crystal's error per GPa can be many times that."}, "notes": ["Its molecules, chains or layers are only weakly bound to one another, so the modulus, and any slope per GPa, is rough.", "The slopes leave out spin–orbit coupling, which can change them.", "The remaining notes are on the crystal's structure and ground state.", "The gap in r²SCAN+rVV10 is typically 20 to 30% too narrow, by our tests.", "With spin–orbit coupling a gap in r²SCAN+rVV10 is usually too narrow, so it needn't be nearer the real one than the gap without."], "values": {"gap_slope_with_pressure_meV_per_GPa": -234, "gap_slope_with_log_volume_eV": 6.38, "least_direct_gap_slope_with_log_volume_eV": 3.54, "hydrostatic_bulk_modulus_GPa": 27.2}, "structure": {"cell": {"a": 3.572, "c": 22.511}, "sites": [["B", "6c", 0, 0, 0.0372], ["Te", "6c", 0, 0, 0.2507]], "relaxed_in": "r²SCAN+rVV10", "starting_structure": "a guess, made by putting other elements into a known structure and scaling its cell"}, "ground_state": {"method": "r²SCAN+rVV10", "program": "dft", "energy_above_hull_meV_per_atom": 130, "band_gap_eV": 1.55, "band_gap_with_spin_orbit_eV": 1.4, "magnetic_order": "none"}, "notes_on_the_results": {"notes": ["With 2% less and more volume (steps of 0.02 in ln V), and the shape and atoms relaxed, the pressure changes by +0.62 and −0.47 GPa, which is a bulk modulus of 27.2 GPa. Each 1% of volume changes a by 0.09% and c by 0.81%.", "The r²SCAN+rVV10 gap changes by −132 meV when squeezed and by +123 meV when stretched, so dE/d ln V is 6.38 eV and dE/dP is −234.4 meV per GPa.", "The least direct gap changes by −78 meV when squeezed and by +64 meV when stretched, so its dE/d ln V is 3.54 eV and its dE/dP is −130.2 meV per GPa."]}, "run_times": {"this_property": ["r²SCAN+rVV10 relaxation in a fixed cell, 5 runs (4 atoms, 512 k-points): from 6 s (1 step) to 10 s (4 steps) on 4 vCPUs (AMD EPYC), summing to 42 s.", "r²SCAN+rVV10 single point with band energies, 3 runs (4 atoms, bands at 35 k-points): from 5 s (121 k-points) to 5 s (100 k-points) on 4 vCPUs (AMD EPYC), summing to 15 s.", "Together these used 3.8 vCPU-minutes."]}}